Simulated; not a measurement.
{"formula": "C15H11NO2", "space_group": "P2_1", "property": "Bader charges", "method": {"name": "r²SCAN+rVV10, with Bader's analysis of the density", "program": "our DFT code", "known_error": "In our tests on over 100 crystals, our DFT code's and VASP's mean charges of an element differed by 0.01 e in the median, and by about 0.3 e at most, in perchlorates, where our DFT code's match a calculation with all the electrons."}, "notes": ["Sites are numbered by element in the order of the structure's list, and are given only where an element's atoms differ by 0.05 e or more.", "A Bader charge is not an oxidation state: in a salt it's usually smaller, and in an alloy it also counts how the atoms share the space.", "Our own script averages the atoms' charges, and gives any maximum of the density on a bond between two like atoms of a non-metal or metalloid to those atoms."], "caution": "The crystal's structure or ground state is in some doubt; see the notes after the results.", "values": {"mean_charges_e": {"C": 0.19, "H": 0.07, "O": -1.19, "N": -1.31}, "charges_of_unlike_sites_e": {"C1": -0.05, "C2": -0.04, "C3": 0.35, "C4": 0.02, "C5": -0.05, "C6": 0.34, "C7": -0.03, "C8": -0.02, "C9": 1.51, "C10": -0.02, "C11": -0.04, "C12": -0.02, "C13": -0.04, "C14": 1.03, "C15": -0.04, "H1": 0.05, "H2": 0.05, "H3": 0.09, "H4": 0.11, "H5": 0.07, "H6": 0.09, "H7": 0.08, "H8": 0.06, "H9": 0.07, "H10": 0.06, "H11": 0.05}, "mean_basin_volumes_Å3": {"C": 10.0, "H": 6.6, "O": 18.9, "N": 10.9}}, "structure": {"cell": {"a": 6.464, "b": 4.823, "c": 17.739, "beta": 97.37}, "sites": [["C", "2a", 0.033, 0.0023, 0.0896], ["C", "2a", 0.0404, 0.678, 0.3814], ["C", "2a", 0.0683, 0.1366, 0.8336], ["C", "2a", 0.0842, 0.821, 0.1507], ["C", "2a", 0.0921, 0.8803, 0.4363], ["C", "2a", 0.1292, 0.3703, 0.2758], ["C", "2a", 0.1617, 0.5, 0.9547], ["C", "2a", 0.185, 0.5945, 0.334], ["C", "2a", 0.2408, 0.7914, 0.7797], ["C", "2a", 0.2656, 0.1339, 0.8777], ["C", "2a", 0.2892, 1.002, 0.4444], ["C", "2a", 0.314, 0.3142, 0.9382], ["C", "2a", 0.3811, 0.7189, 0.3419], ["C", "2a", 0.3881, 0.9206, 0.8469], ["C", "2a", 0.4333, 0.9224, 0.3966], ["H", "2a", -0.0213, 0.9443, 0.4729], ["H", "2a", 0.1136, 0.0838, 0.6248], ["H", "2a", 0.0938, 0.177, 0.3036], ["H", "2a", 0.1492, 0.1503, 0.0768], ["H", "2a", 0.1916, 0.6409, 1.0023], ["H", "2a", 0.2368, 0.8295, 0.1838], ["H", "2a", 0.2581, 0.331, 0.243], ["H", "2a", 0.3297, 0.1612, 0.4868], ["H", "2a", 0.4666, 0.3084, 0.9717], ["H", "2a", 0.415, 0.5216, 0.5992], ["H", "2a", 0.4936, 0.6599, 0.3043], ["O", "2a", 0.2823, 0.6023, 0.7392], ["O", "2a", 0.4332, 0.3469, 0.1346], ["N", "2a", 0.0569, 0.9349, 0.7764]], "relaxed_in": "r²SCAN+rVV10", "starting_structure": "a measured one from the Crystallography Open Database"}, "ground_state": {"method": "r²SCAN+rVV10", "program": "our DFT code", "energy_above_hull_meV_per_atom": 210, "magnetic_order": "none"}, "notes_on_the_results": {"notes": ["The remaining notes are on the crystal's structure and ground state.", "Its volume ends 5% smaller than in the measured structure from which it began. The calculation leaves out thermal and zero-point expansion.", "In our tests on crystals of molecules, so narrow a gap in r²SCAN+rVV10 was typically 25 to 40% narrower than HSE06's, which may itself be too narrow."]}, "run_times": {"this_property": ["Our DFT code, r²SCAN+rVV10 single point with Bader charges (58 atoms, 80 k-points): 39 s on 16 vCPUs (AMD EPYC)."]}}